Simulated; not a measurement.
{"formula": "Mg2PtBi", "space_group": "P4/mmm", "property": "optical response and colour of a metal", "method": {"name": "r²SCAN", "program": "dft", "known_error": "In our tests on 21 metals, its reflectance near 633 nm missed the measured one by 4 percentage points in the median, but by 19 to 28 in copper, TiN and AuAl₂, and in an earlier test by 38 in VN."}, "notes": ["The spectrum is that of independent particles, without local fields or spin–orbit coupling. The free electrons' damping isn't calculated, but taken as 0.1 eV. The transitions between bands are smeared by 0.1 eV, and their lifetimes, which would smooth peaks and dips, are left out.", "A reflectance is a flat surface's at normal incidence, and the colour is that of its mirror reflection in daylight. They and ε are means over polarisations. The film is free-standing and has that mean ε, and the sunlight is AM1.5G. The sphere is far smaller than the wavelength, and a value for a range is a mean over photon energy.", "The lowest plasmon is taken as the first energy at which ε₁ rises through zero with an ε₂ under 2, or under 5 if that zero is sharp. The strongest peak of energy loss can lie far higher. Over 8 eV ε₁ often grazes zero, so the plasmon can be many eV wide, and another zero could have counted. Its energy hasn't been tested against measurement."], "structure": {"cell": {"a": 3.254, "c": 7.947}, "sites": [["Mg", "2g", 0, 0, 0.1862], ["Pt", "1c", 0.5, 0.5, 0], ["Bi", "1d", 0.5, 0.5, 0.5]], "relaxed_in": "r²SCAN", "starting_structure": "a calculated one from the Alexandria database"}, "values": {"unscreened_plasma_energy_of_free_electrons_eV": 7.69, "least_unscreened_plasma_energy_over_polarisations_eV": 6.53, "polarisation_of_plasmon_and_onset": "across c", "lowest_plasmon_eV": 12.05, "interband_onset_eV": null, "reflectance_percent": {"450 nm": 68, "550 nm": 80, "633 nm": 81, "650 nm": 81}, "permittivity_at_633_nm": {"ε1": -20, "ε2": 13}, "interband_ε2": {"0.5 eV": 89, "0.75 eV": 61, "1 eV": 21, "1.25 eV": 18, "1.5 eV": 13, "2 eV": 12, "3 eV": 6.0, "5 eV": 6.1}, "plasmonic_quality_−ε1/ε2_at_633_nm": 1.5, "colour_CIELAB": {"L*": 91, "a*": -3, "b*": 9, "C*": 9}, "sunlight_absorbed_by_an_opaque_piece_percent": 20, "daylight_through_a_10_nm_film_percent": 31, "width_of_hyperbolic_range_eV": 0.0, "absorption_of_a_small_sphere_in_water_um2_per_um3": {"400 to 700 nm": 22, "700 to 1350 nm": 2.3}, "mean_interband_ε2_from_800_to_2500_nm": 39}, "ground_state": {"method": "r²SCAN", "program": "dft", "energy_above_hull_meV_per_atom": 104, "magnetic_order": "none"}, "notes_on_the_results": {"notes": ["The free electrons' plasma energy is 7.69 eV (8.2 across c and 6.5 along c). The plasmon is given for light polarised across c, where the crystal conducts best. With the transitions between bands, the lowest plasmon lies at 12.05 eV, where that polarisation's ε₁ rises through zero and ε₂, with the free electrons' part, is 0.97.", "Up to 8 eV, the mean ε₂ of the transitions between bands has local peaks of 7.9 at 3.3 eV and 7.7 at 4.4 eV. For light polarised across c, the ε₂ of the transitions between bands is already over 1 at 0.3 eV, the lowest energy that is looked at, so no onset is given. A clear window, in which it stays under 1 just above the plasmon, is looked for only where the plasmon lies under 5 eV.", "At 633 nm, depending on the polarisation, it reflects 84% across c and 75% along c, a contrast of 8 points by the unrounded values.", "The absorption of a small sphere of it in water has no strong, clear peak between 0.5 and 5 eV, but rises to 88 μm² per μm³ by 5 eV. The sphere's plasmon needs ε₁ near −3.5 and a small ε₂.", "From 3.82 eV to 4.29 eV, ε₁ is negative for one polarisation and positive for another. But to count as hyperbolic it has to be larger in size than ε₂ in both, and no such range is 0.05 eV wide. Within that stretch it comes nearest at 3.96 eV, where ε is −3.7 + 5.6i across c and 1.4 + 7.1i along c."]}, "run_times": {"this_property": ["r²SCAN single point with independent-particle optics (4 atoms, 726 k-points, 363-point k-mesh for the optics, 58 bands, k·p interpolation between the k-points): 51 s on 4 vCPUs (Intel Xeon)."]}}